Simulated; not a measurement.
{"formula": "CaPtGeO6", "space_group": "P-31c", "property": "magnetic ordering temperature, exchange couplings and magnons", "method": {"name": "r²SCAN fit to collinear orders' energies, with a classical Monte Carlo", "program": "The DFT code and UppASD 6.0.2", "known_error": "On insulators in our tests, it came within a quarter of the measured ordering temperature for 8 of 17, and was mostly too high."}, "notes": ["These values belong to the calculated collinear order, which may well not be the real one, and another order would have others.", "The couplings are from the energies of collinear orders, with the relaxed crystal held. 10 runs were made, in cells of up to 36 atoms. The k-meshes have 48 to 108 points.", "The Curie–Weiss temperature is much rougher than an ordering temperature, and can have the wrong sign where couplings compete.", "A coupling's neighbours are the number of such pairs that an atom of its first site has, on average.", "With the same couplings, quantum spins S would have mean-field and Curie–Weiss temperatures (S + 1)/S times as large as these classical ones.", "The values leave out spin–orbit coupling.", "The remaining notes are on the crystal's structure and ground state.", "With spin–orbit coupling a gap in r²SCAN is usually too narrow, so it needn't be nearer the real one than the gap without.", "The magnetic orders were compared without spin–orbit coupling, which is strong on Pt, and can change which is lowest.", "r²SCAN can choose the wrong magnetic order, or give one to a crystal that really has none."], "caution": "Some of these results are doubtful; see the notes after them.", "structure": {"cell": {"a": 5.067, "c": 10.054}, "sites": [["Ca", "2b", 0, 0, 0], ["Pt", "2c", "1/3", "2/3", 0.25], ["Ge", "2d", "2/3", "1/3", 0.25], ["O", "12i", 0.0089, 0.3682, 0.6469]], "relaxed_in": "r²SCAN", "starting_structure": "a calculated one from the Alexandria database"}, "values": {"neel_temperature_K": 377, "mean_field_temperature_K": 699, "curie_weiss_temperature_K": 687, "model_keeps_the_order": true, "magnon_bandwidth_meV": 270, "mean_spins_with_what_they_induce_μB": {"Pt": 2.0}, "chief_couplings": [{"pair": "Pt–Pt", "distance_Å": 5.07, "neighbours": 6, "spins": "parallel", "J_meV": 29.9}, {"pair": "Pt–Pt", "distance_Å": 5.82, "neighbours": 6, "spins": "opposed", "J_meV": -0.36}, {"pair": "Pt–Pt", "distance_Å": 7.71, "neighbours": 6, "spins": "opposed", "J_meV": 0.11}]}, "ground_state": {"method": "r²SCAN", "program": "dft", "energy_above_hull_meV_per_atom": 99, "magnetic_order": "antiferromagnetic"}, "notes_on_the_results": {"notes": ["They are fitted to E = −Σ J e·e over pairs of unit vectors, so a positive J favours parallel spins. There are 3 couplings, out to 7.7 Å, which take in those of longer bonds. The fit misses the energies by 0.29 meV per spin, where those energies span 120 meV per spin.", "All of one atom's couplings add up to: Pt +181 meV. In such a sum each counts as positive where it favours this order. In the model, parallel spins lie 1.5 meV per spin above this order, with the structure held.", "In the model this order is stable against every small turn, so no spiral, canting or other order lies lower.", "In one direction its order has next to no stiffness, since its layers or chains are hardly coupled or since couplings cancel, and a lone layer or chain of such spins never quite orders. So the Monte Carlo's figure is only an estimate: the temperature at which the order spreads across the finite sample that was simulated, or across one of its layers. Whether and where the real crystal orders would depend on its anisotropy and on quantum fluctuations, which are left out.", "The magnons are from linear spin-wave theory without anisotropy, and a softer mode lies below the long waves, so no speed is given for them. The highest magnons lie above this calculation's gap of about 0.22 eV, though the theory assumes that they lie far below the electrons' own excitations. So their bandwidth may be far too high.", "The remaining notes are on the crystal's structure and ground state.", "Without a U, the gap in r²SCAN of a compound with moments on an open d shell can be several times too narrow.", "By the formula's charges, its Pt has four 5d electrons, and in an octahedron spin–orbit coupling usually leaves such an ion with no moment (J = 0). So the real crystal may well have no moments on Pt, and no order of them. In our tests K₂OsBr₆ and Ba₂YIrO₆ kept their moments even with the coupling, though both are really non-magnetic (Warzanowski et al., doi:10.1103/PhysRevB.108.125120, 2023; and Hammerath et al., arXiv:1707.06027, 2017)."]}, "run_times": {"this_property": ["r²SCAN single point, 2 runs (18 atoms, 108 k-points, spin-polarised): 17 to 26 s each on 4 vCPUs (AMD EPYC).", "r²SCAN single point, 8 runs (36 atoms, spin-polarised): from 10 s (48 k-points) to 36 s (54 k-points) on 16 vCPUs (AMD EPYC), summing to 2.7 min.", "UppASD, classical Heisenberg Monte Carlo temperature scan with the model's ground state and spin waves (2 spins and 18 couplings per cell, supercells of some thousands of spins): 50 s on 16 vCPUs (AMD EPYC).", "Together these used 60 vCPU-minutes."]}}